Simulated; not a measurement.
{"formula": "Ta5GeB2", "space_group": "I4/mcm", "property": "surface energy and work function", "of": {"face": "(1 1 0)", "terminations": ["half a plane of Ta, with Ta2Ge2 at 0.74 Å beneath it as cut", "half a plane of Ta, with B at 0.41 Å beneath it as cut"]}, "method": {"name": "r²SCAN on a slab", "program": "dft", "known_error": "In our r²SCAN tests, work functions were 0.2 eV too low on average and up to 0.7 (37 faces of 16 crystals), and five elements' mean surface energies within 21% of measurement; compounds' are untested."}, "notes": ["The surface stress is rough: in our test on one face of a metal, it went from 0.8 to 1.9 N/m with the mesh and the thickness.", "The cut leaves half of one plane on each side, and a face that ends in a whole plane can have very different values.", "The cut breaks 35.1 Ta–Ta (2.82 to 3.34 Å), 17.5 Ta–B (2.41 to 2.49 Å) and 11.7 Ta–Ge (2.67 Å) bonds per nm², for the two new faces together.", "The slab's two sides differ, so its energy and stress are their means, and any pair of numbers is in the order of the terminations.", "The slab is bare and stoichiometric. A learned potential (PET-OMat) chose its cut and starting positions, from which r²SCAN relaxed it, with its middle held. A reconstruction may have been missed, and no other thickness was tried.", "The values leave out spin–orbit coupling."], "values": {"mean_surface_energy_J_per_m2": 3.14, "work_function_eV": [4.0, 4.07], "mean_tensile_surface_stress_averaged_over_directions_N_per_m": 3.5, "outer_atoms_move_out_from_slab_middle_A": [{"Ta": -0.32}, {"Ta": -0.34}]}, "structure": {"cell": {"a": 6.248, "c": 11.614}, "sites": [["Ta", "4c", 0, 0, 0], ["Ta", "16l", 0.166, 0.666, 0.1373], ["Ge", "4a", 0, 0, 0.25], ["B", "8h", 0.3803, 0.8803, 0]], "relaxed_in": "r²SCAN", "starting_structure": "a calculated one from the Materials Project", "slab": {"atoms": 96, "thickness_A": 13.3, "surface_cell": {"a": 8.84, "b": 11.61, "gamma": 90.0}}}, "ground_state": {"method": "r²SCAN", "program": "dft", "energy_above_hull_meV_per_atom": 0, "magnetic_order": "none"}, "notes_on_the_results": {"notes": ["Another cut of this face gives 3.09 J/m², as the mean of its two sides."]}, "run_times": {"this_property": ["The learned potential PET-OMat, first guess at the structure, which DFT may not use (16 atoms): 9 s on 4 vCPUs (Intel Xeon).", "The learned potential PET-OMat, screening and relaxations of candidate slabs, 3 runs (at most 112 atoms): from 62 s (1 face) to 4.9 min (13 faces) on 16 vCPUs (Intel Xeon), summing to 7.1 min.", "r²SCAN relaxation in a fixed cell (32 atoms, 36 k-points, cell with vacuum, 5 steps): 3.0 min on 4 vCPUs (Intel Xeon Platinum 8175M).", "r²SCAN relaxation in a fixed cell, 5 runs (cell with vacuum): from 43 s (64 atoms, 25 k-points, 6 steps) to 2.9 min (96 atoms, 20 k-points, 7 steps) on 16 vCPUs, summing to 8.6 min.", "r²SCAN single point, 5 runs: from 69 s (16 atoms, 972 k-points) to 4.2 min (32 atoms, 588 k-points) on 4 vCPUs, summing to 12 min.", "r²SCAN single point, 7 runs: from 35 s (16 atoms, 960 k-points) to 4.7 min (32 atoms, 480 k-points) on 16 vCPUs, summing to 16 min.", "Together these used 9.4 vCPU-hours.", "These runs were for 6 cuts of its faces together."]}}